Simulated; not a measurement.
{"formula": "C15H8BrNS2", "space_group": "P-1", "property": "refractive index and optical absorption", "method": {"name": "r²SCAN+rVV10 by independent particles, moved to HSE06's gap, without excitons, local fields, phonons or spin–orbit coupling", "program": "dft", "known_error": "In our tests on three crystals of molecules or rare-gas atoms the refractive index was 6 to 9% too high, partly because their relaxed cells are denser than the measured ones."}, "notes": ["Local fields, which are strong in a molecule or a molecular ion, would lower the index most along its bonds, and can halve the birefringence.", "The onsets rest on HSE06's gap, which is too narrow in such crystals, and leave out excitons, which lower a real edge and so take back much of that error, or reverse it. In our two tests, that gap lay 0.3 and 0.4 eV above the measured edge of absorption.", "Coordinates of k are in the reciprocal axes of the conventional cell.", "The remaining notes are on the crystal's structure and ground state.", "In a crystal of molecules, the gap in r²SCAN+rVV10 was typically 35 to 45% narrower than by G₀W₀ in our tests."], "values": {"refractive_index_at_long_wavelengths": 2.0, "electronic_permittivity": 4.08, "refractive_index_at_589_nm": 2.12, "refractive_index_at_589_nm_by_polarisation": {"at 8° from b": 1.61, "at 32° from a": 2.17, "at 27° from c": 2.59}, "birefringence_at_long_wavelengths": 0.752, "birefringence_at_589_nm": 0.984, "abbe_number": 7.6, "onset_of_direct_absorption_at_1_per_μm_eV": 2.84, "onset_above_band_gap_eV": 0.01, "onset_of_direct_absorption_at_10_per_μm_eV": 2.95, "direct_absorption_at_589_nm_per_μm": 0, "efficiency_of_an_ideal_solar_cell_0.5_μm_thick_by_direct_absorption_percent": 6.5}, "structure": {"cell": {"a": 6.865, "b": 6.936, "c": 13.515, "alpha": 88.35, "beta": 89.91, "gamma": 79.36}, "sites": [["C", "2i", 0.0044, 0.2562, 0.1798], ["C", "2i", 0.019, 0.2482, 0.5662], ["C", "2i", 0.0281, 0.7424, 0.004], ["C", "2i", 0.0551, 0.2366, 0.6671], ["C", "2i", 0.0893, 0.2217, 0.0862], ["C", "2i", 0.1041, 0.7196, 0.2677], ["C", "2i", 0.1056, 0.7196, 0.1619], ["C", "2i", 0.1205, 0.2253, 0.2646], ["C", "2i", 0.1746, 0.6971, 0.4707], ["C", "2i", 0.2936, 0.152, 0.0795], ["C", "2i", 0.2954, 0.6628, 0.1243], ["C", "2i", 0.2982, 0.6645, 0.306], ["C", "2i", 0.3227, 0.1573, 0.2555], ["C", "2i", 0.3349, 0.6539, 0.4073], ["C", "2i", 0.4109, 0.1187, 0.1638], ["H", "2i", 0.0549, 0.2553, 0.3366], ["H", "2i", 0.1419, 0.2142, 0.5152], ["H", "2i", 0.1534, 0.6891, 0.8128], ["H", "2i", 0.204, 0.1929, 0.6964], ["H", "2i", 0.2006, 0.6885, 0.5499], ["H", "2i", 0.3588, 0.1262, 0.007], ["H", "2i", 0.4311, 0.9357, 0.8417], ["H", "2i", 0.4849, 0.6144, 0.4359], ["N", "2i", 0.0423, 0.2365, 0.9063], ["S", "2i", 0.288, 0.6645, 0.9983], ["S", "2i", 0.478, 0.6139, 0.2132], ["Br", "2i", 0.4842, 0.1231, 0.3708]], "relaxed_in": "r²SCAN+rVV10", "starting_structure": "a measured one from the Crystallography Open Database"}, "ground_state": {"method": "r²SCAN+rVV10", "program": "dft", "energy_above_hull_meV_per_atom": 254, "magnetic_order": "none"}, "notes_on_the_results": {"notes": ["Every transition is moved up by 0.61 eV, which makes the least direct gap 2.84 eV, as in HSE06. That is also its band gap.", "The transition across r²SCAN+rVV10's least direct gap, at the zone-boundary point k = (0.5, 0, −0.5), is weak: its Kane energy 2|p|²/m is 0.80 eV, as a mean over polarisations. The first transition at that point whose mean Kane energy is 1 eV or more lies 0.89 eV higher.", "Some polarisation reaches 1 per μm at 2.84 eV, and each has done so by 3.74 eV. But they don't all reach it at once until 3.98 eV.", "Up to 10 eV, the mean ε₂, smoothed by 0.1 eV, has peaks of 2.4 at 3.1 eV, 3.3 at 3.8 eV, 5.3 at 4.8 eV and 2.5 at 8.5 eV.", "The mean indices, the absorption, its onsets and the efficiency are from n and k averaged over the three principal polarisations, whose permittivities are the eigenvalues of the complex tensor. The electronic permittivity is the mean of those eigenvalues in the static limit, and so needn't be the mean index squared.", "Sunlight (AM1.5G) offers 2.8 mA/cm² above the band gap of 2.84 eV, of which a film 500 nm thick on a mirror, with no reflection at its front, absorbs 2.8. With only the radiative loss of a perfect absorber with that gap, a film's efficiency would be 6.5%."]}, "run_times": {"this_property": ["HSE06 single point with band energies (54 atoms, 18 k-points, bands at 7 k-points): 37 s on 32 vCPUs (Intel Xeon).", "r²SCAN+rVV10 single point with independent-particle optics (54 atoms, 32 k-points, 16-point k-mesh for the optics, 236 bands, k·p interpolation between the k-points): 51 s on 16 vCPUs (Intel Xeon).", "r²SCAN+rVV10 single point with independent-particle optics (54 atoms, 32 k-points, 1 k-point for the optics, 73 empty bands): 36 s on 16 vCPUs (Intel Xeon).", "Together these used 43 vCPU-minutes."]}}